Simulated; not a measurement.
{"formula": "Ti3InN", "space_group": "Pm-3m", "property": "core-level shift in X-ray photoemission", "of": {"line": "N 1s", "reference": "TiN, in space group 225"}, "method": {"name": "r²SCAN without spin–orbit coupling, with a core electron lifted to the Fermi level on one atom in a supercell of 40 atoms, and the valence electrons relaxed (ΔSCF). Our own script subtracts the reference crystal's result", "program": "VASP 6.6.1", "known_error": "Our only tests on magnets were ten lines of Fe, Co, Ni, NiO, Co₃Sn₂S₂, CuBi₂O₄ and VN (to which r²SCAN gives moments), of which divalent Cu's lay 1.5 eV below the measured one, and the others from 0.7 below to 0.4 above, while in ionic oxides without moments most lines were about 1 eV too high."}, "notes": ["The spins were started in the crystal's antiferromagnetic order. The reference, TiN, is calculated with no moments allowed, so any shift includes what the moments themselves do.", "A positive shift is a higher binding energy than the reference's. The initial-state part is from the level's depth in the ground state, and the screening part is positive where the hole is screened less well than in the reference. Satellites, vibrations and surfaces are left out.", "The level's depth is from the crystal's own cell, and the screening part from two runs of the supercell with the same settings, with the hole and without. There the hole's atom is a species of its own, and the others may have softer PAW files.", "The reference was calculated at its measured structure.", "The remaining notes are on the crystal's structure and ground state.", "A real form can lie above another if it is made at high pressure or temperature. DFT can also misrank two forms, as r²SCAN puts rutile above anatase, and hcp Co above bcc."], "caution": "The crystal's structure or ground state is in some doubt; see the notes after the results.", "structure": {"cell": {"a": 4.194}, "sites": [["Ti", "3c", 0, 0.5, 0.5], ["In", "1a", 0, 0, 0], ["N", "1b", 0.5, 0.5, 0.5]], "relaxed_in": "r²SCAN", "starting_structure": "a calculated one from the Materials Project"}, "values": {"binding_energy_from_the_fermi_level_eV": 397.26, "binding_energy_shift_eV": 0.09, "initial_state_part_eV": 0.05, "screening_part_eV": 0.04, "counted_from": "the Fermi level", "reference_counted_from": "the Fermi level"}, "ground_state": {"method": "r²SCAN", "program": "our DFT code", "energy_above_hull_meV_per_atom": 28, "magnetic_order": "antiferromagnetic"}, "notes_on_the_results": {"notes": ["The remaining notes are on the crystal's structure and ground state.", "The crystal lies 28 meV per atom above another structure of this formula, one from OQMD in space group Cmcm.", "DFT often gives a metal weak moments that the real one lacks, so this one's may not be real.", "In its magnetic order, a distortion strains the crystal by up to 2.8% and shifts atoms by up to 0.02 Å, which is averaged out in the structure that is given."]}, "run_times": {"this_property": ["VASP, r²SCAN ground state with its core levels, 2 runs: 46 s (2 atoms, 22×22×22 k-mesh) and 6.5 min (10 atoms, 576 k-points, spin-polarised) on 16 vCPUs (AMD EPYC).", "VASP, r²SCAN ΔSCF core-level binding energy from a ground state and a core-hole run, 2 runs: 6.1 min (54 atoms, 4×4×4 k-mesh) and 13 min (40 atoms, 36 k-points, spin-polarised) on 16 vCPUs (AMD EPYC).", "Together these used 7.0 vCPU-hours.", "Its runs, timed or not, include those on its reference."]}}